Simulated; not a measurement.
{"material": "ErAu₂ on diamond(001)", "family": "contacts to diamond", "design": {"semiconductor": "diamond", "face": "(001)", "contact": "ErAu2", "termination": null}, "name": "ErAu₂ on diamond(001)", "semiconductor": "diamond", "semiconductor_face": "(001)", "contact": "ErAu2", "contact_structure": "relaxed from COD 1510393", "contact_space_group": "I4/mmm", "spin": "none, so any magnetic order is left out", "terminating_element": null, "segregated_element": null, "method": "Periodic cells of alternating semiconductor and contact, each with two interfaces and its own orientation of the contact, which takes the strain. The learned potential PET-MAD chose each cell's endings and arrangement. Our DFT code then relaxed all but the semiconductor's middle in r²SCAN (PAW, 480 eV). A barrier joins r²SCAN's Fermi level to the bulk's HSE06 band edges through the electrostatic potential in that middle, with spin–orbit coupling in the valence edge. It and the interface energy are means of the cell's two interfaces. The interface energy is against the bulk semiconductor and the strained contact, whose strain energy is the learned potential's, at the chemical potentials given, which are in the middle of any range that is left free, and against the pure element for any added atoms. That with no reservoir has each cell at the potentials that favour it least, of those that the two crystals allow. A relaxation has settled once its forces are under 0.12 eV/Å and the next step promises under 0.03 eV, or once they are under 0.35 eV/Å and two steps have gained under 0.03 eV.", "check_against_measurements": {"summary": "This method failed its comparison with measurements on such contacts. Against published hole barriers of 38 contacts on bare or terminated diamond, it was 0.62 eV off (root mean square), and 0.31 eV too high on average. The difference between two contacts or terminations was 0.66 eV off, which ties with the 0.67 eV of predicting none. Compounds and interface energies are unchecked. That comparison came before terminated faces were made to keep their order, and a rerun of most of those cases was no better. The calculated gap is 5.30 eV, against a measured 5.47 (as quoted by Baumann and Nemanich, Journal of Applied Physics 83, 2072, 1998). So these values are this method's, and aren't known to be a real contact's.", "properties": {}}, "known_limit": "Where our DFT code holds a lanthanide's 4f shell in the core, it uses pslibrary's PAW files with an added f projector. That projector was set by agreement with VASP, so a repeat in VASP isn't wholly independent.", "notes": ["the 4f electrons of Er are held in the core, as for a trivalent atom", "every interface is clean and at 0 K; the search lets the outer 3 to 4 Å of each crystal mix, which for a reactive metal can take up most or all of the contact, as that may be only 11 Å thick", "the search is short and can miss the lowest arrangement, and the barriers have no image lowering or band bending", "the k-mesh is shifted to leave out the zone's centre, so states at a band's very edge aren't sampled; a negative barrier means that the Fermi level lies in the band, and its size is rough", "VASP supplied the band edges' small steps from the k-mesh to the true extrema, and the spin–orbit shift", "the learned potential was given Y in place of Er"], "caution": "Some of these results are doubtful; see the notes after them.", "electron_barrier_eV": 4.76, "hole_barrier_eV": 0.54, "hse06_band_gap_eV": 5.3, "interface_energy_J_per_m2": 2.89, "interface_energy_with_no_reservoir_J_per_m2": 4.03, "values_are": "means over the cells", "cells_without_a_result": 0, "barrier_standard_error_eV": 0.1, "barrier_standard_error_is": "from the 0.14 eV by which such a contact's cells usually scatter", "chemical_potentials_against_the_elements_eV": {"C": 0.0, "Er": -1.45, "Au": -0.73}, "cells": [{"contact_face": "(001)", "contact_strains_percent": [-3.3, -3.4], "area_angstrom2": 25.4, "formula": "C92Au12Er8", "electron_barrier_eV": 4.74, "hole_barrier_eV": 0.56, "interface_energy_J_per_m2": 2.81, "k_mesh": [6, 6, 1], "largest_force_eV_per_angstrom": 0.338, "relaxation_settled": true, "thickest_mixed_layer_angstrom": 0.0, "contact_atoms": 20, "contact_atoms_over_3.6_angstrom_from_the_semiconductors": 16, "structure_from_the_learned_potential": {"lattice_angstrom": [[5.035, 0.0, 0.0], [0.0, 5.035, 0.0], [-1.257, -1.266, 37.56]], "species": ["Au", "Au", "Au", "Au", "Er", "Er", "C", "C", "C", "C", "C", "C", "C", "C", "C", "C", "C", "C", "C", "C", "C", "C", "C", "C", "C", "C", "C", "C", "C", "C", "C", "C", "C", "C", "C", "C", "C", "C", "C", "C", "C", "C", "C", "C", "C", "C", "C", "C", "C", "C", "C", "C", "C", "C", "C", "C", "C", "C", "C", "C", "C", "C", "C", "C", "C", "C", "C", "C", "C", "C", "C", "C", "C", "C", "C", "C", "C", "C", "C", "C", "C", "C", "C", "C", "C", "C", "C", "C", "C", "C", "C", "C", "C", "C", "C", "C", "C", "C", "Er", "Er", "Au", "Au", "Au", "Au", "Er", "Er", "Au", "Au", "Au", "Au", "Er", "Er"], "cartesian_positions_angstrom": [[1.272, 0.002, -14.838], [3.787, 2.519, -14.788], [3.791, 5.037, -13.292], [1.271, 2.519, -13.201], [1.271, 0.003, -11.607], [3.787, 2.516, -11.282], [5.038, 4.19, -9.739], [2.537, 4.188, -9.739], [2.537, 0.843, -9.737], [5.038, 0.843, -9.736], [1.27, 1.162, -8.918], [3.788, 3.873, -8.921], [1.268, 3.871, -8.921], [3.786, 1.164, -8.92], [1.273, 2.518, -8.109], [3.79, 2.518, -8.083], [1.263, -0.001, -7.912], [3.783, 5.037, -7.912], [2.53, 2.518, -7.172], [0.016, 2.518, -7.172], [0.005, 5.032, -7.063], [2.524, 5.039, -7.066], [5.041, 1.273, -6.228], [0.0, 3.758, -6.223], [2.527, 3.763, -6.227], [2.517, 1.277, -6.224], [1.259, 1.276, -5.333], [3.782, 1.276, -5.343], [3.78, 3.764, -5.331], [1.265, 3.766, -5.344], [1.259, -0.001, -4.455], [3.776, 5.041, -4.454], [3.776, 2.516, -4.443], [1.259, 2.526, -4.445], [2.518, 2.518, -3.561], [2.518, 0.0, -3.561], [0.0, 2.518, -3.561], [0.0, 0.0, -3.561], [2.518, 3.777, -2.67], [2.518, 1.259, -2.67], [0.0, 3.777, -2.67], [0.0, 1.259, -2.67], [3.777, 1.259, -1.78], [3.777, 3.777, -1.78], [1.259, 1.259, -1.78], [1.259, 3.777, -1.78], [3.777, 2.518, -0.89], [3.777, 5.036, -0.89], [1.259, 2.518, -0.89], [1.259, 5.036, -0.89], [0.0, 0.0, 0.0], [0.0, 2.518, 0.0], [2.518, 0.0, 0.0], [2.518, 2.518, 0.0], [0.0, 1.259, 0.89], [0.0, 3.777, 0.89], [2.518, 1.259, 0.89], [2.518, 3.777, 0.89], [1.259, 3.777, 1.78], [1.259, 1.259, 1.78], [3.777, 3.777, 1.78], [3.777, 1.259, 1.78], [1.259, 0.0, 2.67], [1.259, 2.518, 2.67], [3.777, 0.0, 2.67], [3.777, 2.518, 2.67], [2.518, 2.518, 3.561], [2.518, 0.0, 3.561], [5.036, 2.518, 3.561], [5.036, 0.0, 3.561], [2.513, 1.259, 4.444], [2.521, 3.777, 4.445], [5.04, 1.259, 4.454], [5.035, 3.777, 4.456], [1.273, 1.258, 5.343], [3.762, 1.251, 5.332], [3.764, 3.772, 5.342], [1.275, 3.77, 5.337], [1.273, 2.516, 6.234], [3.766, 2.508, 6.225], [3.758, -0.002, 6.227], [1.274, -0.005, 6.225], [5.034, 5.034, 7.061], [5.034, 2.513, 7.072], [2.523, 2.511, 7.172], [2.515, -0.002, 7.174], [5.038, 3.778, 7.907], [5.036, 1.253, 7.912], [2.516, 3.773, 8.083], [2.52, 1.256, 8.108], [1.165, 1.26, 8.919], [3.87, 1.262, 8.921], [1.163, 3.778, 8.916], [3.872, 3.778, 8.915], [4.189, 5.026, 9.737], [4.191, 2.53, 9.739], [0.844, 2.528, 9.738], [0.845, 5.026, 9.737], [2.518, 3.775, 11.288], [5.035, 1.257, 11.609], [2.519, 1.256, 13.205], [5.043, 3.775, 13.288], [2.527, 3.773, 14.789], [5.039, 1.256, 14.84], [5.045, 3.771, 16.411], [2.525, 1.253, 16.416], [2.529, 3.772, 18.012], [5.044, 1.255, 18.015], [5.048, 3.771, 19.548], [2.528, 1.253, 19.547], [2.53, 3.769, 21.144], [5.047, 1.252, 21.147]]}, "structure_relaxed_in_r2scan": {"lattice_angstrom": [[5.035, 0.0, 0.0], [0.0, 5.035, 0.0], [-1.257, -1.261, 37.024]], "species": ["Au", "Au", "Au", "Au", "Er", "Er", "C", "C", "C", "C", "C", "C", "C", "C", "C", "C", "C", "C", "C", "C", "C", "C", "C", "C", "C", "C", "C", "C", "C", "C", "C", "C", "C", "C", "C", "C", "C", "C", "C", "C", "C", "C", "C", "C", "C", "C", "C", "C", "C", "C", "C", "C", "C", "C", "C", "C", "C", "C", "C", "C", "C", "C", "C", "C", "C", "C", "C", "C", "C", "C", "C", "C", "C", "C", "C", "C", "C", "C", "C", "C", "C", "C", "C", "C", "C", "C", "C", "C", "C", "C", "C", "C", "C", "C", "C", "C", "C", "C", "Er", "Er", "Au", "Au", "Au", "Au", "Er", "Er", "Au", "Au", "Au", "Au", "Er", "Er"], "cartesian_positions_angstrom": [[1.262, 0.001, -14.651], [3.78, 2.52, -14.567], [3.78, 5.038, -13.196], [1.262, 2.519, -13.105], [1.263, 0.002, -11.538], [3.78, 2.52, -11.195], [5.028, 4.177, -9.742], [2.532, 4.179, -9.74], [2.531, 0.865, -9.741], [5.032, 0.863, -9.741], [1.263, 1.173, -8.914], [3.781, 3.865, -8.907], [1.261, 3.859, -8.921], [3.782, 1.167, -8.906], [1.264, 2.518, -8.102], [3.783, 2.516, -8.08], [1.26, -0.005, -7.925], [3.779, 5.032, -7.912], [2.522, 2.508, -7.172], [0.007, 2.509, -7.171], [0.004, 5.037, -7.066], [2.518, 5.038, -7.069], [5.038, 1.271, -6.22], [0.002, 3.759, -6.234], [2.519, 3.76, -6.237], [2.52, 1.27, -6.22], [1.261, 1.274, -5.333], [3.779, 1.274, -5.333], [3.778, 3.759, -5.346], [1.262, 3.76, -5.347], [1.258, -0.006, -4.456], [3.776, 5.03, -4.455], [3.776, 2.52, -4.44], [1.258, 2.522, -4.442], [2.518, 2.518, -3.561], [2.518, 0.0, -3.561], [0.0, 2.518, -3.561], [0.0, 0.0, -3.561], [2.518, 3.777, -2.67], [2.518, 1.259, -2.67], [0.0, 3.777, -2.67], [0.0, 1.259, -2.67], [3.777, 1.259, -1.78], [3.777, 3.777, -1.78], [1.259, 1.259, -1.78], [1.259, 3.777, -1.78], [3.777, 2.518, -0.89], [3.777, 5.036, -0.89], [1.259, 2.518, -0.89], [1.259, 5.036, -0.89], [0.0, 0.0, 0.0], [0.0, 2.518, 0.0], [2.518, 0.0, 0.0], [2.518, 2.518, 0.0], [0.0, 1.259, 0.89], [0.0, 3.777, 0.89], [2.518, 1.259, 0.89], [2.518, 3.777, 0.89], [1.259, 3.777, 1.78], [1.259, 1.259, 1.78], [3.777, 3.777, 1.78], [3.777, 1.259, 1.78], [1.259, 0.0, 2.67], [1.259, 2.518, 2.67], [3.777, 0.0, 2.67], [3.777, 2.518, 2.67], [2.518, 2.518, 3.561], [2.518, 0.0, 3.561], [5.036, 2.518, 3.561], [5.036, 0.0, 3.561], [2.518, 1.258, 4.439], [2.519, 3.777, 4.439], [5.036, 1.259, 4.452], [5.035, 3.776, 4.452], [1.275, 1.261, 5.336], [3.762, 1.26, 5.336], [3.761, 3.776, 5.337], [1.275, 3.775, 5.335], [1.274, 2.518, 6.227], [3.764, 2.516, 6.227], [3.76, 0.002, 6.225], [1.276, 0.001, 6.222], [5.037, 5.039, 7.058], [5.037, 2.517, 7.064], [2.519, 2.518, 7.167], [2.517, 0.006, 7.167], [5.038, 3.781, 7.903], [5.034, 1.258, 7.917], [2.519, 3.78, 8.07], [2.52, 1.262, 8.092], [1.177, 1.262, 8.908], [3.86, 1.262, 8.911], [1.17, 3.779, 8.898], [3.868, 3.779, 8.897], [4.178, 5.027, 9.734], [4.178, 2.531, 9.735], [0.865, 2.529, 9.735], [0.864, 5.028, 9.734], [2.521, 3.779, 11.188], [5.038, 1.261, 11.532], [2.521, 1.259, 13.109], [5.041, 3.778, 13.197], [2.523, 3.776, 14.566], [5.039, 1.26, 14.657], [5.04, 3.776, 16.201], [2.522, 1.259, 16.204], [2.522, 3.776, 17.728], [5.04, 1.258, 17.74], [5.04, 3.776, 19.296], [2.522, 1.258, 19.3], [2.523, 3.776, 20.827], [5.04, 1.258, 20.836]]}}, {"contact_face": "(112)", "contact_strains_percent": [-2.7, -3.4], "area_angstrom2": 25.4, "formula": "C72Au8Er7", "electron_barrier_eV": 4.78, "hole_barrier_eV": 0.52, "interface_energy_J_per_m2": 2.96, "k_mesh": [6, 6, 1], "largest_force_eV_per_angstrom": 0.255, "relaxation_settled": true, "thickest_mixed_layer_angstrom": 0.0, "contact_atoms": 15, "contact_atoms_over_3.6_angstrom_from_the_semiconductors": 11, "structure_from_the_learned_potential": {"lattice_angstrom": [[5.035, 0.0, 0.0], [0.0, 5.035, 0.0], [-0.447, -0.01, 29.901]], "species": ["Er", "Au", "Au", "Er", "Er", "C", "C", "C", "C", "C", "C", "C", "C", "C", "C", "C", "C", "C", "C", "C", "C", "C", "C", "C", "C", "C", "C", "C", "C", "C", "C", "C", "C", "C", "C", "C", "C", "C", "C", "C", "C", "C", "C", "C", "C", "C", "C", "C", "C", "C", "C", "C", "C", "C", "C", "C", "C", "C", "C", "C", "C", "C", "C", "C", "C", "C", "C", "C", "C", "C", "C", "C", "C", "C", "C", "C", "C", "Er", "Er", "Au", "Au", "Er", "Au", "Au", "Er", "Au", "Au"], "cartesian_positions_angstrom": [[3.257, 1.263, -13.025], [2.401, 3.782, -11.702], [0.626, 1.26, -11.514], [5.005, 3.778, -9.946], [2.532, 1.258, -9.297], [1.256, 4.602, -7.97], [1.258, 2.947, -7.975], [3.782, 4.608, -7.964], [3.787, 2.951, -7.964], [0.002, 4.935, -7.134], [2.517, 4.922, -7.144], [5.04, 2.62, -7.135], [2.522, 2.63, -7.145], [5.035, 1.261, -6.324], [2.522, 1.258, -6.318], [2.518, 3.779, -6.137], [5.04, 3.776, -6.134], [3.774, 1.259, -5.397], [1.26, 1.261, -5.39], [3.782, 3.774, -5.3], [1.263, 3.776, -5.295], [3.776, 2.507, -4.453], [3.77, 0.008, -4.449], [1.263, 2.513, -4.448], [1.262, 0.008, -4.449], [2.518, 2.518, -3.561], [2.518, 0.0, -3.561], [0.0, 2.518, -3.561], [0.0, 0.0, -3.561], [2.518, 3.777, -2.67], [2.518, 1.259, -2.67], [0.0, 3.777, -2.67], [0.0, 1.259, -2.67], [3.777, 1.259, -1.78], [3.777, 3.777, -1.78], [1.259, 1.259, -1.78], [1.259, 3.777, -1.78], [3.777, 2.518, -0.89], [3.777, 5.036, -0.89], [1.259, 2.518, -0.89], [1.259, 5.036, -0.89], [0.0, 0.0, 0.0], [0.0, 2.518, 0.0], [2.518, 0.0, 0.0], [2.518, 2.518, 0.0], [0.0, 1.259, 0.89], [0.0, 3.777, 0.89], [2.518, 1.259, 0.89], [2.518, 3.777, 0.89], [1.259, 3.777, 1.78], [1.259, 1.259, 1.78], [3.777, 3.777, 1.78], [3.777, 1.259, 1.78], [1.259, 0.0, 2.67], [1.259, 2.518, 2.67], [3.777, 0.0, 2.67], [3.777, 2.518, 2.67], [2.518, 2.518, 3.561], [2.518, 0.0, 3.561], [5.036, 2.518, 3.561], [5.036, 0.0, 3.561], [2.523, 3.784, 4.406], [5.034, 3.767, 4.405], [0.002, 1.258, 4.506], [2.517, 1.259, 4.499], [1.26, 3.777, 5.246], [3.777, 3.773, 5.248], [1.26, 1.257, 5.432], [3.78, 1.257, 5.443], [1.265, 4.93, 6.25], [3.779, 2.611, 6.252], [3.784, 4.935, 6.252], [1.256, 2.62, 6.248], [-0.002, 2.952, 7.079], [5.039, 4.612, 7.077], [2.522, 2.944, 7.084], [2.528, 4.599, 7.074], [1.254, 1.256, 8.414], [3.82, 3.776, 9.063], [3.169, 1.259, 10.628], [1.391, 3.77, 10.814], [0.542, 1.252, 12.138], [4.032, 3.772, 12.516], [2.999, 1.252, 13.745], [1.677, 3.771, 14.506], [0.354, 1.254, 15.271], [4.344, 3.771, 16.485]]}, "structure_relaxed_in_r2scan": {"lattice_angstrom": [[5.035, 0.0, 0.0], [0.0, 5.035, 0.0], [-0.461, -0.003, 29.561]], "species": ["Er", "Au", "Au", "Er", "Er", "C", "C", "C", "C", "C", "C", "C", "C", "C", "C", "C", "C", "C", "C", "C", "C", "C", "C", "C", "C", "C", "C", "C", "C", "C", "C", "C", "C", "C", "C", "C", "C", "C", "C", "C", "C", "C", "C", "C", "C", "C", "C", "C", "C", "C", "C", "C", "C", "C", "C", "C", "C", "C", "C", "C", "C", "C", "C", "C", "C", "C", "C", "C", "C", "C", "C", "C", "C", "C", "C", "C", "C", "Er", "Er", "Au", "Au", "Er", "Au", "Au", "Er", "Au", "Au"], "cartesian_positions_angstrom": [[3.322, 1.26, -12.926], [2.309, 3.777, -11.821], [0.711, 1.258, -11.5], [5.034, 3.774, -9.846], [2.524, 1.256, -9.276], [1.259, 4.62, -7.972], [1.258, 2.926, -7.971], [3.783, 4.618, -7.972], [3.782, 2.928, -7.972], [0.004, 4.943, -7.137], [2.521, 4.932, -7.131], [5.038, 2.604, -7.135], [2.52, 2.614, -7.132], [5.043, 1.255, -6.325], [2.514, 1.255, -6.308], [2.524, 3.772, -6.14], [5.033, 3.774, -6.145], [3.782, 1.258, -5.398], [1.258, 1.256, -5.387], [3.78, 3.775, -5.291], [1.26, 3.774, -5.297], [3.775, 2.507, -4.453], [3.774, 0.009, -4.453], [1.261, 2.508, -4.451], [1.26, 0.005, -4.45], [2.518, 2.518, -3.561], [2.518, 0.0, -3.561], [0.0, 2.518, -3.561], [0.0, 0.0, -3.561], [2.518, 3.777, -2.67], [2.518, 1.259, -2.67], [0.0, 3.777, -2.67], [0.0, 1.259, -2.67], [3.777, 1.259, -1.78], [3.777, 3.777, -1.78], [1.259, 1.259, -1.78], [1.259, 3.777, -1.78], [3.777, 2.518, -0.89], [3.777, 5.036, -0.89], [1.259, 2.518, -0.89], [1.259, 5.036, -0.89], [0.0, 0.0, 0.0], [0.0, 2.518, 0.0], [2.518, 0.0, 0.0], [2.518, 2.518, 0.0], [0.0, 1.259, 0.89], [0.0, 3.777, 0.89], [2.518, 1.259, 0.89], [2.518, 3.777, 0.89], [1.259, 3.777, 1.78], [1.259, 1.259, 1.78], [3.777, 3.777, 1.78], [3.777, 1.259, 1.78], [1.259, 0.0, 2.67], [1.259, 2.518, 2.67], [3.777, 0.0, 2.67], [3.777, 2.518, 2.67], [2.518, 2.518, 3.561], [2.518, 0.0, 3.561], [5.036, 2.518, 3.561], [5.036, 0.0, 3.561], [2.521, 3.779, 4.411], [5.035, 3.775, 4.411], [-0.0, 1.256, 4.496], [2.519, 1.26, 4.498], [1.26, 3.779, 5.253], [3.778, 3.778, 5.26], [1.258, 1.261, 5.418], [3.778, 1.259, 5.431], [1.262, 4.938, 6.243], [3.779, 2.607, 6.249], [3.782, 4.949, 6.25], [1.262, 2.62, 6.243], [0.001, 2.933, 7.087], [5.037, 4.623, 7.088], [2.523, 2.932, 7.086], [2.525, 4.624, 7.085], [1.26, 1.26, 8.389], [3.784, 3.778, 8.961], [3.073, 1.259, 10.614], [1.478, 3.775, 10.939], [0.461, 1.257, 12.042], [4.054, 3.775, 12.467], [2.942, 1.257, 13.631], [1.661, 3.774, 14.341], [0.381, 1.256, 15.047], [4.312, 3.774, 16.225]]}}], "notes_on_the_results": {"notes": ["at hole barriers under 0.59 eV the Fermi level is inside r²SCAN's own valence band, whose holes may hold the barrier up", "the search could add or remove atoms at the chemical potentials given, as if from a reservoir, and the interface energy includes what that gained; had the two crystals been their only source, with pure elements left over, the same cells would give 4.03 J/m², or less if those elements reacted in turn"]}, "run_times": ["structure search with the learned potential PET-MAD, 2 runs (87 to 112 atoms): 638 to 643 s each on 16 vCPUs (AMD EPYC).", "r²SCAN relaxation in our DFT code, 2 runs (87 to 112 atoms): 227 to 375 s each on 16 vCPUs (AMD EPYC, Intel Xeon).", "r²SCAN single point in our DFT code (112 atoms): 401 s on 16 vCPUs (Intel Xeon).", "r²SCAN single point in our DFT code (87 atoms): 54 s on 16 vCPUs (Intel Xeon)."]}